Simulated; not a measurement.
{"formula": "Na2Mn2S3", "space_group": "C2/c", "property": "effective masses", "method": {"name": "r²SCAN without spin–orbit coupling or phonons, as the bare bands' conductivity masses, averaged over each edge's carriers at 300 K", "program": "The DFT code and BoltzTraP2 26.3.1", "known_error": "We have no test on magnets or on bands as narrow as its electrons' and holes', whose masses depend strongly on the functional, and whose real carriers often hop as small polarons."}, "notes": ["A carrier's mass is the harmonic mean over directions.", "The distance to the next band is the least at one k-point, among the states within 0.1 eV of the edge.", "The moments are held in their order, which a real crystal may have lost at 300 K. Another order, even of nearly the same energy, can halve or double a heavy mass.", "The remaining notes are on the crystal's structure and ground state.", "A non-collinear magnetic order, of which none was calculated, may be lower.", "r²SCAN can choose the wrong magnetic order, or give one to a crystal that really has none."], "caution": "The crystal's structure or ground state is in some doubt; see the notes after the results.", "values": {"electron_mass_mₑ": 4.5, "electron_masses_by_direction_mₑ": {"along b": 3.0, "at 11° from c": 3.8, "at 11° from the normal to the bc plane": 14}, "electron_density_of_states_mass_mₑ": 4.7, "effective_density_of_conduction_states_at_300_K_per_cm3": 2.5e+20, "distance_to_the_next_conduction_band_of_its_spin_eV": 0.0, "hole_mass_mₑ": 3.7, "hole_masses_by_direction_mₑ": {"at 9° from c": 1.9, "at 9° from the normal to the bc plane": 5.7, "along b": 10}, "hole_density_of_states_mass_mₑ": 4.1, "effective_density_of_valence_states_at_300_K_per_cm3": 2.1e+20, "distance_to_the_next_valence_band_of_its_spin_eV": 0.0}, "structure": {"cell": {"a": 14.79, "b": 13.172, "c": 6.804, "beta": 116.92}, "sites": [["Na", "4e", 0, 0.07, 0.25], ["Na", "4e", 0, 0.7824, 0.25], ["Na", "8f", 0.1002, 0.4144, 0.6293], ["Mn", "8f", 0.1878, 0.2386, 0.2627], ["Mn", "8f", 0.2121, 0.0758, 0.7937], ["S", "8f", 0.1129, 0.3841, 0.0494], ["S", "8f", 0.136, 0.2179, 0.5513], ["S", "8f", 0.1496, 0.0757, 0.0707]], "relaxed_in": "r²SCAN", "starting_structure": "a calculated one from the Materials Project"}, "ground_state": {"method": "r²SCAN", "program": "dft", "energy_above_hull_meV_per_atom": 0, "magnetic_order": "antiferromagnetic"}, "notes_on_the_results": {"notes": ["The magnetic cell is twice as large as the crystal's primitive cell. That folds the bands, so the next band can be the same one, brought from another wavevector.", "The remaining notes are on the crystal's structure and ground state.", "Without a U, the gap in r²SCAN of a compound with moments on an open d shell can be several times too narrow."]}, "run_times": {"this_property": ["r²SCAN single point with band energies, 8 runs (56 atoms, 48 k-points, spin-polarised): from 98 s (bands at 20 k-points) to 6.9 min (bands at 160 k-points) on 16 vCPUs (AMD EPYC), summing to 40 min.", "BoltzTraP2, band interpolation and Boltzmann transport (56 atoms, 54 bands, 236 irreducible k-points): 10 s on 4 vCPUs (AMD EPYC).", "Together these used 11 vCPU-hours."]}}